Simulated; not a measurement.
{"formula": "Cd2SiAs4", "space_group": "Pnma", "property": "point defect", "of": {"defect": "P on As's site", "site": ["As", "8d", 0.0389, -0.005, 0.673]}, "method": {"name": "r²SCAN supercell at one k-point, searched from several starting structures in PBEsol, corrected for its size, and set against HSE06's band edges", "program": "VASP 6.6.1, with our DFT code for the band edges and the permittivity, and pydefect 0.10.1 for the correction"}, "notes": ["An electron that might trap itself beside it wasn't sought. Only the nearest neighbours are listed, so longer bonds may be left out."], "values": {"host_band_gap_eV": 0.77, "stable_charges": [0], "transition_levels": [], "formation_energy_with_fermi_level_at_valence_band_top_eV": {"0": 0.16}, "formation_energy_with_fermi_level_in_mid_gap_eV": 0.16, "growth_for_these_energies": {"favours_the_defect": "most", "chemical_potentials_from_elements_at_0_K_eV": {"P": -0.17, "As": 0.0}, "in_equilibrium_with": ["the phases into which the crystal would decompose, in its place", "solid CdSiAs₂ from the Materials Project", "solid CdSiP₂ from the Materials Project"]}}, "structure": {"cell": {"a": 7.279, "b": 7.362, "c": 12.652}, "sites": [["Cd", "8d", 0.0986, 0.0158, 0.13], ["Si", "4c", 0.4187, 0.25, 0.9195], ["As", "4c", 0.1049, 0.25, 0.9625], ["As", "4c", 0.1099, 0.25, 0.4264], ["As", "8d", 0.0389, -0.005, 0.673]], "relaxed_in": "r²SCAN", "starting_structure": "a guess, made by putting other elements into another crystal's structure, and relaxing or resizing it with learned potentials"}, "ground_state": {"method": "r²SCAN", "program": "our DFT code", "energy_above_hull_meV_per_atom": 6, "magnetic_order": "none"}, "notes_on_the_results": {"notes": ["Charges from +2 to −2 were calculated, in a supercell of 56 atoms whose images lie 10.4 Å apart. There, at one mean-value k-point, away from Γ, VASP relaxed 17 defect structures with PBEsol, and then, with r²SCAN, the best at each charge that the defect held. A relaxation stops, often at its first step in the second functional, once it is predicted to gain under 4 meV more in the first or 8 meV in the second, and that gain is counted. One that runs out of steps may have up to 50 meV left. The size correction (after Kumagai and Oba) uses a static permittivity of 15.3 to 17.7 by axis. Of three sites it is on the one that is lowest at a charge of 0, by 0.04 and 0.06 eV in PBEsol. Its other charges were started only there, and on another site its levels may differ.", "Aligned by the mean electrostatic potential, HSE06's valence-band top lies 0.13 eV below r²SCAN's, and its conduction-band bottom 0.14 eV above r²SCAN's, whose gap is 0.50 eV with the supercell's settings. Unless it is said below, a deep level stays put while those edges move, so its depth changes by that edge's shift.", "The defect is neutral at every Fermi level, with no level in the gap.", "At a charge of 0, it has 1 Si at 2.27 Å, 1 As at 2.35 Å and 2 Cd at 2.63 Å, where As had 1 Si at 2.38 Å, 1 As at 2.45 Å and 2 Cd at 2.69 Å.", "These energies put the crystal 6 meV per atom above its competing phases of other formulas, which is within the functional's error, so it is taken as level with them, which narrows the chemical potentials' range or fixes them.", "The remaining notes are on the crystal's structure and ground state.", "At its size, the gap in r²SCAN is typically 20 to 40% too narrow, by our tests, and can be under half the real one."], "on_the_method": {"known_error": "This sort of defect wasn't checked systematically, but donors' levels deeper than 0.1 eV were 0.4 eV from measured ones on average, and anion vacancies' 0.6 eV; formation energies were 0.5 eV off for Schottky and Frenkel pairs, nearly all in halides, and a like calculation of neutral oxygen vacancies was 0.8 eV off."}}, "run_times": {"this_property": ["Our DFT code, r²SCAN single point (28 atoms, 18 k-points): 19 s on 4 vCPUs (Intel Xeon).", "Our DFT code, HSE06 single point with band energies (28 atoms, 24 k-points, bands at 4 k-points): 5.4 min on 32 vCPUs (Intel Xeon).", "Our DFT code, r²SCAN single point with band energies (28 atoms, 32 k-points, bands at 4 k-points): 17 s on 16 vCPUs (Intel Xeon).", "Our DFT code, r²SCAN DFPT Γ-point phonons, permittivity and Born charges with their ground state (28 atoms, 36 k-points, 144-point k-mesh for the density and further k-points of its own for the field's response): 10 min on 16 vCPUs (Intel Xeon).", "pydefect, finite-size charge corrections, 12 runs: 2 to 3 s each on 4 vCPUs (AMD EPYC), summing to 26 s.", "Its runs, timed or not, include those on the perfect crystal, and any on an element, but not those behind its hull of competing phases."]}}